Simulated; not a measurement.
{"formula": "La3Ni2B2N3", "space_group": "I4/mmm", "property": "Bader charges", "method": {"name": "r²SCAN, with Bader's analysis of the density", "program": "our DFT code", "known_error": "In our tests on over 100 crystals, our DFT code's and VASP's mean charges of an element differed by 0.01 e in the median, and by about 0.3 e at most, in perchlorates, where our DFT code's match a calculation with all the electrons."}, "notes": ["Sites are numbered by element in the order of the structure's list, and are given only where an element's atoms differ by 0.05 e or more.", "A Bader charge is not an oxidation state: in a salt it's usually smaller, and in an alloy it also counts how the atoms share the space.", "Our own script averages the atoms' charges, and gives any maximum of the density on a bond between two like atoms of a non-metal or metalloid to those atoms.", "Electrons between the atoms, as in an electride, count as an atom's unless the density has a maximum there."], "values": {"mean_charges_e": {"La": 1.71, "Ni": -0.18, "B": 0.54, "N": -1.95}, "charges_of_unlike_sites_e": {"La1": 1.76, "La2": 1.68, "N1": -1.82, "N2": -2.02}, "mean_basin_volumes_Å3": {"La": 19.3, "Ni": 12.0, "B": 6.5, "N": 15.2}}, "structure": {"cell": {"a": 3.761, "c": 19.882}, "sites": [["La", "2a", 0, 0, 0], ["La", "4e", 0, 0, 0.3691], ["Ni", "4d", 0, 0.5, 0.25], ["B", "4e", 0, 0, 0.2006], ["N", "2b", 0, 0, 0.5], ["N", "4e", 0, 0, 0.1279]], "relaxed_in": "r²SCAN", "starting_structure": "a measured one from the Crystallography Open Database"}, "ground_state": {"method": "r²SCAN", "program": "our DFT code", "energy_above_hull_meV_per_atom": 14, "magnetic_order": "none"}, "run_times": {"this_property": ["Our DFT code, r²SCAN single point with Bader charges (10 atoms, 675 k-points): 13 s on 4 vCPUs (AMD EPYC)."]}}